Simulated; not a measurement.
{"material": "Si₀.₈₁₂₅Ge₀.₁₈₇₅/Ge on Ge(110)", "family": "junctions of silicon, germanium and tin", "design": {"substrate": "Ge", "face": "110", "first": "Si0.8125Ge0.1875", "second": "Ge"}, "junction": "Si₀.₈₁₂₅Ge₀.₁₈₇₅/Ge on Ge(110)", "substrate": "Ge", "face": "110", "method": "VASP. Each layer is strained to the substrate's lattice and relaxed in r²SCAN+rVV10. Its band edges are HSE06's, plus the shift that spin–orbit coupling gives the valence edge in r²SCAN. A superlattice of the two, relaxed in r²SCAN, lines them up. An alloy's conduction edge is the centre of its lowest unfolded valley. Its valence edge comes from the centre of its cell's three top levels, split again by the standard three-band formula, with its parents' calculated splitting under this strain and the cell's own strength of spin–orbit coupling.", "check_against_measurements": {"summary": "Against 19 measured junctions on (001), the barrier for holes missed by 0.10 eV on average, which passed narrowly. Most were measured by only one laboratory each, 17 have pure silicon as one side, and only three differ in tin, by up to 10%. The four barriers for electrons all join silicon to alloys with at most 35% germanium, so those in germanium-rich or tin alloys are unchecked, as are junctions of germanium with its tin alloys, the (110) face and the gaps.", "properties": {"barrier for holes": {"bar": "met", "least_change_taken_as_resolved": "0.2 eV"}, "barrier for electrons": {"bar": "missed, with only four measured junctions against the six needed, though those were 0.05 eV off on average", "least_change_taken_as_resolved": "0.2 eV"}}}, "limits": "The atoms are at rest and the interfaces abrupt. Each layer is taken as coherent and uniform, whether or not it could be grown so. This method's gaps are mostly too small, by up to about 0.3 eV in cubic III–V compounds, 0.5 in cubic II–VI ones and 0.9 in ZnO, so it can close a narrow gap that is really open. Against the centre of the top levels in cells of 256 atoms, in r²SCAN without spin–orbit coupling, an alloy's valence edge was mostly within 0.04 eV, but up to 0.12 too low in alloys of very unlike anions, whose highest, partly localised level lay up to 0.18 above it. The small cell also mixes the valleys, so the conduction edge can lie 0.3 eV above the cell's lowest level, and is then uncertain by about 0.1.", "definition": "A barrier is the step in energy that a carrier meets in passing from the first layer into the second, as the mean of the superlattice's two interfaces. For electrons it is the second layer's conduction edge less the first's, and for holes the first layer's valence edge less the second's.", "barriers_eV": {"HSE06": {"electrons": 0.341, "holes": -0.371}, "HSE06 with spin–orbit coupling": {"electrons": 0.341, "holes": -0.463}}, "alignment_as_calculated": "of type II, with electrons in the first layer and holes in the second, whose edges lie 0.38 eV apart", "first_layer": {"material": "Si0.8125Ge0.1875", "cell": "one special quasirandom structure of 32 atoms", "unstrained_a_by_Vegards_law_A": 5.473, "mean_strain_in_plane_percent": 3.23, "strain_along_growth_axis_percent": -1.41, "mean_tensile_stress_in_plane_GPa": 6.6, "mean_bond_lengths_A": {"Ge–Ge": 2.476, "Si–Ge": 2.431, "Si–Si": 2.398}, "band_gap_eV": {"HSE06": 0.842, "HSE06 with spin–orbit coupling": 0.838}, "HSE06_valleys_above_conduction_edge_eV": {"Δ": [0.0, 0.0, 0.05], "X": [0.12, 0.12, 0.01], "L": [0.39, 0.36, 0.8, 0.82], "Γ": [1.51]}, "splitting_of_top_two_valence_bands_from_its_parents_under_this_strain_eV": 0.375, "small_cells_own_highest_level_above_the_valence_edge_eV": -0.012, "structure_before_relaxing": {"cell_A": [[7.99, 0.0, 0.0], [0.0, 11.3, 0.0], [0.0, 0.0, 7.594]], "symbols": ["Si", "Si", "Si", "Si", "Si", "Ge", "Ge", "Si", "Si", "Si", "Ge", "Si", "Si", "Si", "Si", "Ge", "Si", "Ge", "Si", "Si", "Si", "Si", "Si", "Si", "Si", "Si", "Si", "Si", "Si", "Si", "Si", "Ge"], "positions_A": [[0.0, 0.0, 0.949], [0.0, 1.412, 2.848], [1.998, 2.825, 2.848], [1.998, 4.238, 0.949], [0.0, 0.0, 4.746], [0.0, 1.412, 6.644], [1.998, 2.825, 6.644], [1.998, 4.238, 4.746], [0.0, 5.65, 0.949], [0.0, 7.062, 2.848], [1.998, 8.475, 2.848], [1.998, 9.888, 0.949], [0.0, 5.65, 4.746], [0.0, 7.062, 6.644], [1.998, 8.475, 6.644], [1.998, 9.888, 4.746], [3.995, 0.0, 0.949], [3.995, 1.412, 2.848], [5.993, 2.825, 2.848], [5.993, 4.238, 0.949], [3.995, 0.0, 4.746], [3.995, 1.412, 6.644], [5.993, 2.825, 6.644], [5.993, 4.238, 4.746], [3.995, 5.65, 0.949], [3.995, 7.062, 2.848], [5.993, 8.475, 2.848], [5.993, 9.888, 0.949], [3.995, 5.65, 4.746], [3.995, 7.062, 6.644], [5.993, 8.475, 6.644], [5.993, 9.888, 4.746]]}, "structure_after_relaxing": {"cell_A": [[7.99, 0.0, 0.0], [0.0, 11.3, 0.0], [0.0, 0.0, 7.631]], "symbols": ["Si", "Si", "Si", "Si", "Si", "Ge", "Ge", "Si", "Si", "Si", "Ge", "Si", "Si", "Si", "Si", "Ge", "Si", "Ge", "Si", "Si", "Si", "Si", "Si", "Si", "Si", "Si", "Si", "Si", "Si", "Si", "Si", "Ge"], "positions_A": [[-0.006, -0.036, 0.977], [-0.001, 1.437, 2.852], [1.972, 2.841, 2.857], [1.997, 4.282, 0.978], [-0.007, 0.01, 4.745], [-0.031, 1.423, 6.685], [2.025, 2.835, 6.681], [1.997, 4.281, 4.745], [-0.007, 5.632, 0.949], [-0.029, 7.047, 2.855], [2.002, 8.433, 2.837], [1.998, 9.907, 0.93], [-0.008, 5.641, 4.775], [-0.0, 7.068, 6.685], [1.994, 8.44, 6.702], [1.998, 9.917, 4.795], [4.003, -0.037, 0.931], [3.995, 1.442, 2.853], [6.018, 2.837, 2.857], [5.992, 4.256, 0.95], [4.004, 0.01, 4.791], [4.026, 1.418, 6.686], [5.967, 2.835, 6.682], [5.992, 4.254, 4.773], [4.002, 5.632, 0.959], [4.025, 7.05, 2.855], [5.99, 8.433, 2.837], [5.993, 9.88, 0.958], [4.002, 5.641, 4.765], [3.995, 7.066, 6.685], [5.996, 8.437, 6.701], [5.993, 9.888, 4.764]]}}, "second_layer": {"material": "Ge", "cell": "four atoms", "unstrained_a_by_Vegards_law_A": 5.65, "mean_strain_in_plane_percent": 0.0, "strain_along_growth_axis_percent": -0.0, "mean_tensile_stress_in_plane_GPa": -0.1, "mean_bond_lengths_A": {"Ge–Ge": 2.447}, "band_gap_eV": {"HSE06": 0.812, "HSE06 with spin–orbit coupling": 0.716}, "HSE06_valleys_above_conduction_edge_eV": {"L": [-0.0, -0.0, 0.0, 0.0], "Γ": [0.09], "Δ": [0.24, 0.24, 0.24], "X": [0.44, 0.44, 0.44]}, "r2SCAN_splitting_of_top_two_valence_bands_eV": 0.0, "structure_before_relaxing": {"cell_A": [[3.995, 0.0, 0.0], [0.0, 5.65, 0.0], [0.0, 0.0, 3.995]], "symbols": ["Ge", "Ge", "Ge", "Ge"], "positions_A": [[0.0, 0.0, 0.999], [0.0, 1.412, 2.996], [1.998, 2.825, 2.996], [1.998, 4.238, 0.999]]}, "structure_after_relaxing": {"cell_A": [[3.995, 0.0, 0.0], [0.0, 5.65, 0.0], [0.0, 0.0, 3.995]], "symbols": ["Ge", "Ge", "Ge", "Ge"], "positions_A": [[0.0, 0.0, 0.999], [0.0, 1.412, 2.996], [1.998, 2.825, 2.996], [1.998, 4.238, 0.999]]}}, "superlattice_before_relaxing": {"cell_A": [[7.99, 0.0, 0.0], [0.0, 11.3, 0.0], [0.0, 0.0, 31.243]], "symbols": ["Si", "Si", "Si", "Si", "Si", "Ge", "Ge", "Si", "Si", "Si", "Ge", "Si", "Si", "Si", "Si", "Ge", "Si", "Ge", "Si", "Si", "Si", "Si", "Si", "Si", "Si", "Si", "Si", "Si", "Si", "Si", "Si", "Ge", "Si", "Si", "Si", "Si", "Si", "Ge", "Ge", "Si", "Si", "Si", "Ge", "Si", "Si", "Si", "Si", "Ge", "Si", "Ge", "Si", "Si", "Si", "Si", "Si", "Si", "Si", "Si", "Si", "Si", "Si", "Si", "Si", "Ge", "Ge", "Ge", "Ge", "Ge", "Ge", "Ge", "Ge", "Ge", "Ge", "Ge", "Ge", "Ge", "Ge", "Ge", "Ge", "Ge", "Ge", "Ge", "Ge", "Ge", "Ge", "Ge", "Ge", "Ge", "Ge", "Ge", "Ge", "Ge", "Ge", "Ge", "Ge", "Ge", "Ge", "Ge", "Ge", "Ge", "Ge", "Ge", "Ge", "Ge", "Ge", "Ge", "Ge", "Ge", "Ge", "Ge", "Ge", "Ge", "Ge", "Ge", "Ge", "Ge", "Ge", "Ge", "Ge", "Ge", "Ge", "Ge", "Ge", "Ge", "Ge", "Ge", "Ge", "Ge"], "positions_A": [[7.984, 11.264, 0.977], [7.99, 1.437, 2.852], [1.972, 2.841, 2.857], [1.997, 4.282, 0.978], [7.983, 0.01, 4.745], [7.96, 1.423, 6.685], [2.025, 2.835, 6.681], [1.997, 4.281, 4.745], [7.983, 5.632, 0.949], [7.961, 7.047, 2.855], [2.002, 8.433, 2.837], [1.998, 9.907, 0.93], [7.983, 5.641, 4.775], [7.99, 7.068, 6.685], [1.994, 8.44, 6.702], [1.998, 9.917, 4.795], [4.003, 11.263, 0.931], [3.995, 1.442, 2.853], [6.018, 2.837, 2.857], [5.992, 4.256, 0.95], [4.004, 0.01, 4.791], [4.026, 1.418, 6.686], [5.967, 2.835, 6.682], [5.992, 4.254, 4.773], [4.002, 5.632, 0.959], [4.025, 7.05, 2.855], [5.99, 8.433, 2.837], [5.993, 9.88, 0.958], [4.002, 5.641, 4.765], [3.995, 7.066, 6.685], [5.996, 8.437, 6.701], [5.993, 9.888, 4.764], [7.984, 11.264, 8.608], [7.99, 1.437, 10.483], [1.972, 2.841, 10.488], [1.997, 4.282, 8.609], [7.983, 0.01, 12.376], [7.96, 1.423, 14.316], [2.025, 2.835, 14.312], [1.997, 4.281, 12.376], [7.983, 5.632, 8.58], [7.961, 7.047, 10.486], [2.002, 8.433, 10.468], [1.998, 9.907, 8.561], [7.983, 5.641, 12.406], [7.99, 7.068, 14.316], [1.994, 8.44, 14.333], [1.998, 9.917, 12.426], [4.003, 11.263, 8.562], [3.995, 1.442, 10.484], [6.018, 2.837, 10.488], [5.992, 4.256, 8.581], [4.004, 0.01, 12.422], [4.026, 1.418, 14.317], [5.967, 2.835, 14.313], [5.992, 4.254, 12.404], [4.002, 5.632, 8.59], [4.025, 7.05, 10.486], [5.99, 8.433, 10.468], [5.993, 9.88, 8.589], [4.002, 5.641, 12.396], [3.995, 7.066, 14.316], [5.996, 8.437, 14.332], [5.993, 9.888, 12.395], [7.99, 0.0, 16.261], [7.99, 1.412, 18.258], [1.998, 2.825, 18.258], [1.998, 4.238, 16.261], [7.99, 0.0, 20.256], [7.99, 1.412, 22.253], [1.998, 2.825, 22.253], [1.998, 4.238, 20.256], [7.99, 0.0, 24.251], [7.99, 1.412, 26.249], [1.998, 2.825, 26.249], [1.998, 4.238, 24.251], [7.99, 0.0, 28.246], [7.99, 1.412, 30.244], [1.998, 2.825, 30.244], [1.998, 4.238, 28.246], [7.99, 5.65, 16.261], [7.99, 7.062, 18.258], [1.998, 8.475, 18.258], [1.998, 9.888, 16.261], [7.99, 5.65, 20.256], [7.99, 7.062, 22.253], [1.998, 8.475, 22.253], [1.998, 9.888, 20.256], [7.99, 5.65, 24.251], [7.99, 7.062, 26.249], [1.998, 8.475, 26.249], [1.998, 9.888, 24.251], [7.99, 5.65, 28.246], [7.99, 7.062, 30.244], [1.998, 8.475, 30.244], [1.998, 9.888, 28.246], [3.995, 0.0, 16.261], [3.995, 1.412, 18.258], [5.993, 2.825, 18.258], [5.993, 4.238, 16.261], [3.995, 0.0, 20.256], [3.995, 1.412, 22.253], [5.993, 2.825, 22.253], [5.993, 4.238, 20.256], [3.995, 0.0, 24.251], [3.995, 1.412, 26.249], [5.993, 2.825, 26.249], [5.993, 4.238, 24.251], [3.995, 0.0, 28.246], [3.995, 1.412, 30.244], [5.993, 2.825, 30.244], [5.993, 4.238, 28.246], [3.995, 5.65, 16.261], [3.995, 7.062, 18.258], [5.993, 8.475, 18.258], [5.993, 9.888, 16.261], [3.995, 5.65, 20.256], [3.995, 7.062, 22.253], [5.993, 8.475, 22.253], [5.993, 9.888, 20.256], [3.995, 5.65, 24.251], [3.995, 7.062, 26.249], [5.993, 8.475, 26.249], [5.993, 9.888, 24.251], [3.995, 5.65, 28.246], [3.995, 7.062, 30.244], [5.993, 8.475, 30.244], [5.993, 9.888, 28.246]]}, "superlattice_after_relaxing": {"cell_A": [[7.99, 0.0, 0.0], [0.0, 11.3, 0.0], [0.0, 0.0, 31.243]], "symbols": ["Si", "Si", "Si", "Si", "Si", "Ge", "Ge", "Si", "Si", "Si", "Ge", "Si", "Si", "Si", "Si", "Ge", "Si", "Ge", "Si", "Si", "Si", "Si", "Si", "Si", "Si", "Si", "Si", "Si", "Si", "Si", "Si", "Ge", "Si", "Si", "Si", "Si", "Si", "Ge", "Ge", "Si", "Si", "Si", "Ge", "Si", "Si", "Si", "Si", "Ge", "Si", "Ge", "Si", "Si", "Si", "Si", "Si", "Si", "Si", "Si", "Si", "Si", "Si", "Si", "Si", "Ge", "Ge", "Ge", "Ge", "Ge", "Ge", "Ge", "Ge", "Ge", "Ge", "Ge", "Ge", "Ge", "Ge", "Ge", "Ge", "Ge", "Ge", "Ge", "Ge", "Ge", "Ge", "Ge", "Ge", "Ge", "Ge", "Ge", "Ge", "Ge", "Ge", "Ge", "Ge", "Ge", "Ge", "Ge", "Ge", "Ge", "Ge", "Ge", "Ge", "Ge", "Ge", "Ge", "Ge", "Ge", "Ge", "Ge", "Ge", "Ge", "Ge", "Ge", "Ge", "Ge", "Ge", "Ge", "Ge", "Ge", "Ge", "Ge", "Ge", "Ge", "Ge", "Ge", "Ge", "Ge"], "positions_A": [[7.987, 11.278, 0.99], [7.99, 1.449, 2.859], [1.971, 2.841, 2.863], [1.992, 4.272, 0.981], [7.983, 0.009, 4.74], [7.959, 1.426, 6.678], [2.026, 2.838, 6.674], [1.998, 4.29, 4.742], [7.986, 5.614, 0.98], [7.962, 7.05, 2.86], [2.0, 8.428, 2.833], [1.993, 9.935, 0.955], [7.982, 5.645, 4.778], [7.99, 7.071, 6.684], [1.994, 8.441, 6.7], [1.999, 9.917, 4.792], [3.998, 11.255, 0.967], [3.995, 1.452, 2.863], [6.019, 2.839, 2.871], [5.998, 4.264, 0.981], [4.004, 0.01, 4.792], [4.027, 1.421, 6.683], [5.967, 2.838, 6.679], [5.992, 4.262, 4.777], [4.0, 5.603, 0.985], [4.024, 7.051, 2.854], [5.991, 8.43, 2.831], [5.997, 9.914, 0.983], [4.003, 5.647, 4.766], [3.996, 7.069, 6.683], [5.997, 8.438, 6.698], [5.993, 9.887, 4.76], [7.984, 11.266, 8.6], [7.99, 1.44, 10.472], [1.971, 2.843, 10.476], [1.997, 4.286, 8.6], [7.983, 0.009, 12.361], [7.96, 1.442, 14.279], [2.026, 2.827, 14.27], [1.996, 4.291, 12.356], [7.983, 5.633, 8.574], [7.96, 7.052, 10.475], [2.002, 8.435, 10.463], [1.998, 9.911, 8.557], [7.982, 5.64, 12.387], [7.99, 7.081, 14.275], [1.996, 8.422, 14.303], [1.997, 9.925, 12.421], [4.003, 11.266, 8.558], [3.995, 1.445, 10.477], [6.019, 2.839, 10.477], [5.993, 4.259, 8.575], [4.005, 0.008, 12.412], [4.025, 1.439, 14.282], [5.966, 2.829, 14.273], [5.993, 4.262, 12.385], [4.002, 5.633, 8.582], [4.026, 7.054, 10.474], [5.99, 8.435, 10.457], [5.994, 9.884, 8.581], [4.003, 5.638, 12.375], [3.995, 7.081, 14.268], [5.994, 8.42, 14.294], [5.994, 9.894, 12.382], [7.987, -0.019, 16.248], [7.99, 1.401, 18.248], [1.998, 2.824, 18.249], [2.003, 4.252, 16.259], [7.99, 0.003, 20.258], [7.99, 1.41, 22.261], [1.997, 2.824, 22.261], [1.997, 4.228, 20.256], [7.99, -0.002, 24.261], [7.99, 1.409, 26.263], [1.998, 2.825, 26.264], [1.997, 4.234, 24.261], [7.991, 0.001, 28.265], [7.989, 1.394, 30.284], [1.997, 2.833, 30.289], [1.998, 4.228, 28.271], [7.985, 5.668, 16.227], [7.989, 7.059, 18.248], [1.999, 8.479, 18.258], [2.004, 9.859, 16.234], [7.991, 5.647, 20.25], [7.99, 7.057, 22.254], [1.997, 8.473, 22.255], [1.997, 9.886, 20.258], [7.99, 5.648, 24.258], [7.99, 7.056, 26.262], [1.997, 8.472, 26.255], [1.997, 9.883, 24.256], [7.991, 5.651, 28.269], [7.99, 7.049, 30.285], [1.996, 8.491, 30.274], [1.998, 9.879, 28.255], [4.001, 0.007, 16.222], [3.996, 1.401, 18.242], [5.992, 2.825, 18.239], [5.985, 4.232, 16.228], [3.995, 0.001, 20.252], [3.995, 1.41, 22.255], [5.993, 2.824, 22.255], [5.993, 4.229, 20.248], [3.995, -0.002, 24.256], [3.995, 1.409, 26.257], [5.992, 2.826, 26.263], [5.992, 4.234, 24.258], [3.994, 0.003, 28.259], [3.997, 1.393, 30.279], [5.993, 2.833, 30.286], [5.991, 4.231, 28.27], [3.999, 5.681, 16.233], [3.997, 7.061, 18.257], [5.991, 8.478, 18.261], [5.988, 9.851, 16.234], [3.995, 5.644, 20.253], [3.995, 7.057, 22.255], [5.993, 8.473, 22.257], [5.993, 9.888, 20.259], [3.995, 5.649, 24.26], [3.995, 7.057, 26.263], [5.993, 8.472, 26.261], [5.993, 9.882, 24.259], [3.994, 5.655, 28.272], [3.995, 7.048, 30.293], [5.994, 8.49, 30.281], [5.992, 9.88, 28.262]]}, "run_times": ["r²SCAN+rVV10 relaxation of a strained layer in VASP, 2 runs (4 to 32 atoms): 65 to 748 s each on 16 vCPUs (AMD EPYC, Intel Xeon).", "r²SCAN and HSE06 levels of a strained layer in VASP, 2 runs (4 to 32 atoms): 246 to 1,089 s each on 16 vCPUs (AMD EPYC, Intel Xeon).", "r²SCAN levels of a strained layer, without and with spin–orbit coupling, in VASP, 2 runs (4 to 32 atoms): 62 to 275 s each on 16 vCPUs (AMD EPYC, Intel Xeon).", "r²SCAN relaxation of the superlattice in VASP (128 atoms): 1,595 s on 60 vCPUs (AMD EPYC)."]}